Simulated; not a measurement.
{"formula": "Fe3Ga2", "space_group": "R-3m", "property": "surface energy and work function", "of": {"face": "(0 1 -1 5)", "termination": "Fe3Ga2, with Fe3Ga2 at 2.09 Å beneath it as cut"}, "method": {"name": "r²SCAN on a slab", "program": "dft", "known_error": "In our r²SCAN tests on four faces of Fe and Ni, work functions were 0.25 to 1.0 eV too low, and Fe's mean surface energy matched measurement; other magnets' are untested."}, "notes": ["The slab was started in the crystal's magnetic order, and no other was tried at the face.", "The surface stress is rough: in our test on one face of a metal, it went from 0.8 to 1.9 N/m with the mesh and the thickness.", "The moments are sizes, for each element's outermost atoms, however deep those lie. Each is within a sphere whose radius is about 0.4 of its atom's shortest bond, so a change in that bond at the face changes the value by that alone.", "The slab is bare and stoichiometric. A learned potential (PET-OMat) chose its cut and starting positions, from which r²SCAN relaxed it. A reconstruction may have been missed, and no other thickness was tried.", "The remaining notes are on the crystal's structure and ground state.", "r²SCAN puts the magnetic metals Cr, Fe and Co too low in energy beside many of their compounds, so one that has been made can seem unstable, most of all where that element is among its competing phases.", "r²SCAN can give a metal moments that are too large, or that the real one lacks, and can choose the wrong order."], "values": {"surface_energy_J_per_m2": 1.45, "work_function_eV": 4.58, "tensile_surface_stress_averaged_over_directions_N_per_m": 2.4, "outer_atoms_move_out_from_slab_middle_A": {"Fe": {"least": -0.21, "greatest": -0.04}, "Ga": {"least": 0.15, "greatest": 0.26}}, "moment_within_spheres_of_topmost_atoms_μB": {"Fe": 2.75}, "their_moment_within_spheres_in_the_crystal_μB": {"Fe": 2.7}}, "structure": {"cell": {"a": 4.134, "c": 12.832}, "sites": [["Fe", "3a", 0, 0, 0], ["Fe", "6c", 0, 0, 0.1918], ["Ga", "6c", 0, 0, 0.3993]], "relaxed_in": "r²SCAN", "starting_structure": "a calculated one from the Alexandria database", "slab": {"atoms": 25, "thickness_A": 10.4, "surface_cell": {"a": 4.13, "b": 7.63, "gamma": 74.3}}}, "ground_state": {"method": "r²SCAN", "program": "dft", "energy_above_hull_meV_per_atom": 50, "magnetic_order": "ferromagnetic"}, "notes_on_the_results": {"notes": ["The cut breaks 33.0 Fe–Ga (2.53 to 2.88 Å), 9.9 Fe–Fe (2.46 to 2.47 Å) and 9.9 Ga–Ga (2.58 to 2.93 Å) bonds per nm², for the two new faces together."]}, "run_times": {"this_property": ["The learned potential PET-OMat, first guess at the structure, which DFT may not use (5 atoms): 9 s on 4 vCPUs (AMD EPYC).", "The learned potential PET-OMat, screening and relaxations of candidate slabs, 3 runs (at most 96 atoms): from 24 s (1 face) to 3.0 min (15 faces) on 16 vCPUs, summing to 3.9 min.", "r²SCAN relaxation in a fixed cell, 3 runs (spin-polarised, cell with vacuum, 5 steps): from 62 s (30 atoms, 54 k-points) to 96 s (20 atoms, 81 k-points) on 16 vCPUs, summing to 3.7 min.", "r²SCAN single point, 6 runs (spin-polarised): from 55 s (5 atoms, 3,584 k-points) to 98 s (10 atoms, 1,792 k-points) on 16 vCPUs (AMD EPYC), summing to 7.1 min.", "Together these used 3.9 vCPU-hours.", "These runs were for 3 cuts of its faces together."]}}